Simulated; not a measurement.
{"formula": "AgZnGaTe3", "space_group": "Cm", "property": "phonon spectrum", "method": {"name": "harmonic phonons by finite displacements in r²SCAN+rVV10", "program": "The DFT code for the forces and phonopy 4.13 for the dynamical matrices, with our own scripts for the force constants, their interpolation and the sums", "known_error": "In our tests of r²SCAN on insulators without moments, the highest optical frequency at Γ, without any longitudinal shift, was typically 1.3% from the measured one (91 crystals) and the entropy at 298 K 1.2% (62), with nine in ten within about 6 and 4%, but one soft polar mode was 30% too low. Those tests had phonopy's usual interpolation, and not this one, which hasn't been tested against measurement. It's least sure for the softest sound waves, which it can make too stiff or too soft, and so for the displacements, above all in layers, chains or molecules."}, "notes": ["The force constants are from frozen waves at 6 distinct wavevectors, on a superlattice that is at least 8 Å across.", "The LO–TO splitting is from Born charges and ε∞ found by perturbation theory with r²SCAN.", "The optical frequencies at Γ are without the shift of the longitudinal modes.", "On a superlattice under 10 Å across the displacements may be off by 5% or more, since it has few of the long waves on which they rest.", "The sums over the modes are given whether or not the crystal survives to each temperature, and leave out anharmonicity and thermal expansion.", "An instability between the calculated wavevectors could be missed, as could a weak one to a uniform strain.", "The Debye temperature is that of a Debye spectrum with the same mean frequency, and can lie far from the usual one, which rests on the sound waves.", "Wavevectors q are in the reciprocal axes of the conventional cell.", "The values leave out spin–orbit coupling.", "The remaining notes are on the crystal's structure and ground state.", "r²SCAN+rVV10 puts Cu's and Ag's filled d levels too high, so such a compound's gap is typically 0.6 to 1.1 eV too narrow, and can close.", "With spin–orbit coupling a gap in r²SCAN+rVV10 is usually too narrow, so it needn't be nearer the real one than the gap without."], "values": {"has_imaginary_modes": false, "highest_frequency_cm-1": 232, "optical_frequencies_at_gamma_cm-1": [31, 55, 61, 68, 114, 124, 130, 135, 143, 169, 170, 179, 189, 207, 222], "highest_longitudinal_frequency_at_gamma_cm-1": 232, "frequencies_at_zone_boundary_cm-1": {"q = (1, 0, 0)": [24, 31, 37, 49, 49, 53, 81, 85, 130, 133, 135, 143, 170, 173, 179, 195, 213, 231], "q = (1, 0, 1/2)": [25, 34, 40, 46, 47, 51, 86, 97, 121, 135, 137, 143, 171, 175, 178, 191, 214, 228], "q = (0, 0, 1/2)": [25, 33, 40, 46, 47, 50, 91, 93, 119, 135, 138, 144, 170, 173, 179, 194, 214, 228], "q = (1/2, 1/2, 1/2)": [32, 34, 46, 59, 64, 66, 111, 119, 126, 133, 139, 151, 172, 175, 181, 187, 194, 221], "q = (1/2, 1/2, 0)": [35, 39, 47, 55, 63, 66, 106, 109, 129, 136, 139, 151, 172, 175, 185, 187, 195, 223]}, "dispersion_cm-1": {"(ζ, 0, 0)": {"ζ = 0": [0, 0, 0, 31, 55, 61, 68, 114, 125, 130, 135, 143, 170, 173, 179, 191, 209, 231], "ζ = 1/4*": [9, 14, 22, 31, 54, 59, 67, 113, 125, 130, 135, 143, 170, 173, 179, 192, 209, 231], "ζ = 1/2*": [18, 27, 30, 43, 53, 54, 63, 107, 127, 131, 135, 144, 170, 173, 179, 193, 211, 231], "ζ = 3/4*": [23, 30, 35, 47, 50, 56, 66, 97, 129, 132, 135, 143, 170, 173, 179, 194, 212, 231], "ζ = 1": [24, 31, 37, 49, 49, 53, 81, 85, 130, 133, 135, 143, 170, 173, 179, 195, 213, 231]}, "(0, ζ, 0)": {"ζ = 0": [0, 0, 0, 31, 55, 61, 68, 114, 124, 130, 137, 143, 169, 173, 189, 197, 207, 222], "ζ = 1/4*": [27, 35, 38, 55, 62, 65, 76, 121, 126, 127, 138, 145, 169, 176, 186, 193, 201, 221], "ζ = 1/2*": [36, 39, 46, 54, 62, 67, 103, 120, 121, 136, 140, 151, 172, 175, 185, 187, 195, 223], "ζ = 3/4*": [33, 34, 42, 47, 55, 72, 95, 101, 122, 135, 138, 145, 170, 174, 186, 192, 203, 226], "ζ = 1": [24, 31, 37, 49, 49, 53, 81, 85, 130, 133, 135, 143, 170, 173, 179, 195, 213, 231]}, "(0, 0, ζ)": {"ζ = 0": [0, 0, 0, 31, 55, 61, 68, 114, 125, 131, 135, 143, 169, 170, 179, 195, 217, 222], "ζ = 1/8*": [12, 14, 26, 31, 54, 60, 65, 115, 123, 131, 135, 144, 170, 170, 179, 195, 217, 222], "ζ = 1/4*": [23, 27, 31, 48, 52, 55, 60, 115, 118, 133, 135, 145, 170, 171, 179, 194, 216, 225], "ζ = 3/8*": [26, 34, 36, 45, 48, 54, 74, 106, 119, 135, 135, 145, 170, 172, 179, 194, 215, 227], "ζ = 1/2": [25, 33, 40, 46, 47, 50, 91, 93, 119, 135, 138, 144, 170, 173, 179, 194, 214, 228]}}, "density_of_states": {"bin_width_cm-1": 20, "percent_of_modes": [0, 13, 13, 8, 3, 9, 14, 6, 12, 12, 3, 6]}, "mean_frequency_cm-1": 120, "mean_frequency_by_element_cm-1": {"Ag": 83, "Zn": 138, "Ga": 160, "Te": 114}, "debye_temperature_of_the_mean_frequency_K": 231, "widest_gap_cm-1": 17, "branch_groups": [{"branches": 12, "range_cm-1": [0, 152], "kinetic_energy_percent": {"Te": 57, "Ag": 25}}, {"branches": 6, "range_cm-1": [169, 232], "kinetic_energy_percent": {"Te": 35, "Ga": 34, "Zn": 31}}], "zero_point_energy_meV_per_atom": 22.4, "vibrational_free_energy_meV_per_atom": {"50 K": 21, "100 K": 13, "200 K": -15, "298 K": -54, "600 K": -220, "1000 K": -499}, "vibrational_entropy_J_per_K_mol_atoms": {"50 K": 8.4, "100 K": 19.1, "200 K": 33.9, "298 K": 43.4, "600 K": 60.5, "1000 K": 73.1}, "isochoric_heat_capacity_J_per_K_mol_atoms": {"50 K": 11.5, "100 K": 19.0, "200 K": 23.1, "298 K": 24.1, "600 K": 24.7, "1000 K": 24.9}, "isochoric_specific_heat_at_298_K_J_per_g_K": 0.231, "mean_on_site_force_constant_N_per_m": {"Ag": 57, "Zn": 86, "Ga": 123, "Te": 121}, "rms_displacement_along_one_axis_at_298_K_Å": {"Ag": 0.166, "Zn": 0.136, "Ga": 0.12, "Te": 0.12}, "rms_displacement_along_one_axis_at_0_K_Å": {"Ag": 0.052, "Zn": 0.051, "Ga": 0.047, "Te": 0.041}, "rms_displacement_by_axis_at_298_K_Å": {"Ag": {"a": 0.159, "b": 0.176, "c": 0.161}, "Zn": {"a": 0.137, "b": 0.137, "c": 0.137}, "Ga": {"a": 0.116, "b": 0.123, "c": 0.124}, "Te": {"a": 0.116, "b": 0.126, "c": 0.119}}}, "structure": {"cell": {"a": 14.475, "b": 4.325, "c": 6.264, "beta": 115.54}, "sites": [["Ag", "2a", 0, 0, 0], ["Zn", "2a", 0.3327, 0, 0.3272], ["Ga", "2a", 0.6645, 0, 0.6748], ["Te", "2a", 0.1719, 0, 0.4286], ["Te", "2a", 0.4971, 0, 0.7254], ["Te", "2a", 0.8269, 0, 0.0819]], "relaxed_in": "r²SCAN+rVV10", "starting_structure": "a calculated one, made by putting other elements into a structure from the Materials Project or the Crystallography Open Database and relaxing it with the learned potential PET-OMat"}, "ground_state": {"method": "r²SCAN+rVV10", "program": "dft", "energy_above_hull_meV_per_atom": 17, "magnetic_order": "none"}, "notes_on_the_results": {"notes": ["For the interpolation, each force constant, apart from the dipoles' part, which is summed by Ewald's method, is shared among its pair's periodic images, with weights that fall as the seventh power of their distance, and the shares are then adjusted to meet Born and Huang's conditions of rotational invariance and zero stress. That leaves the modes at the superlattice's own wavevectors as they were calculated.", "The zone's boundary is listed only where a wave doubles the cell. The softest mode there has 50% of its kinetic energy on Ag and 47% on Te, and moves the atoms mostly along b. Ag moves furthest.", "The dispersion's lines are in the reciprocal axes of the conventional cell, and run from Γ up to the wave that doubles the primitive cell. A point with * is interpolated, which is least sure for the lowest branches, and can make a real mode imaginary, or an imaginary one real. At ζ = 0 the longitudinal modes have their shift for that direction. On a superlattice under 10 Å across, a low mode with * can be off by half or more, as one was in our test of HfVGe."]}, "run_times": {"this_property": ["r²SCAN+rVV10 single point, 97 runs: from 11 s (6 atoms, 384 k-points) to 48 s (12 atoms, 192 k-points) on 16 vCPUs (AMD EPYC), summing to 47 min.", "r²SCAN DFPT permittivity and Born charges with their ground state (6 atoms, 192 k-points, further k-points of its own for the field's response): 87 s on 16 vCPUs (Intel Xeon).", "phonopy, phonon spectrum and thermal properties from given force constants (6 atoms): 2 s on 4 vCPUs (AMD EPYC).", "phonopy, phonon spectrum and thermal properties from given force constants (6 atoms): 6 s on 1 vCPU (Intel Xeon).", "phonopy, phonon density of states from given force constants (6 atoms): 3 s on 1 vCPU (Intel Xeon).", "phonopy, phonon dispersion from given force constants (6 atoms): 1 s on 1 vCPU (Intel Xeon).", "Together these used 13 vCPU-hours."]}}